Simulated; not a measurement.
{"formula": "LaYGa2", "space_group": "P4/mmm", "property": "orbital make-up of the electronic states", "method": {"name": "r²SCAN, with Löwdin's projections of the states", "program": "our DFT code", "known_error": "In our tests on 61 crystals, our DFT code and VASP agreed within 0.05 eV on a centre and 1 point on a share nine times in ten, but another choice of orbitals often changes a share by 10 to 60% of itself, and typically moves a centre by 0.1 eV, or by 0.3 for an early metal's d and 0.7 for a metal's p."}, "notes": ["Our DFT code projects the states on free atoms' orbitals, made orthogonal by Löwdin's method, and our own script averages over energy, so counts and shares are approximate.", "A shell's centre is the mean energy of the middle 80% of its filled states, over all its element's atoms, and its marks are the means around their 10% and 90% points. Its count includes its share of the bonds, so a formally empty shell has one too.", "Energies are from the Fermi level, and states are counted down to −12 eV, or −17 for La 5d, Y 4d, Ga 4s and Ga 4p. A shell may have gaps between its marks, so its centre is a mean and needn't be a level. Weight in a distant band can pull a mark far out, and the centre too.", "Densities of states are of both spins, and are converged to about 5%, except beside narrow peaks and in dips. Those at the Fermi level are averaged over about 0.1 eV, so beside a steep edge they take in its tail.", "The rest of the states lies in shells that aren't named, such as most elements' outer s, or in no orbital, as between the atoms. Most metals' empty p shells aren't projected on, so their neighbours' counts and shares take in part of that weight.", "The d shells of La and Y are wide enough to take in part of the neighbours' states, so their weight in the filled states and at the Fermi level can be too high.", "The f shell of La is empty in the free atom, so its count is mixed in from other states, and its weight in the filled states and at the Fermi level depends much on the projection."], "caution": "The crystal's structure or ground state is in some doubt; see the notes after the results.", "values": {"filled_shells": {"La 5d": {"electrons_per_atom": 2.2, "centre_eV": -1.91, "lower_mark_eV": -6.0, "upper_mark_eV": -0.3}, "La 4f": {"electrons_per_atom": 0.2, "centre_eV": -1.04, "lower_mark_eV": -3.5, "upper_mark_eV": -0.1}, "Y 4d": {"electrons_per_atom": 2.1, "centre_eV": -2.2, "lower_mark_eV": -6.1, "upper_mark_eV": -0.3}, "Ga 4s": {"electrons_per_atom": 1.2, "centre_eV": -6.12, "lower_mark_eV": -7.3, "upper_mark_eV": -3.7}, "Ga 4p": {"electrons_per_atom": 2.0, "centre_eV": -1.74, "lower_mark_eV": -4.3, "upper_mark_eV": -0.5}}, "states_at_the_fermi_level_per_eV_per_atom": 0.48, "mean_states_per_eV_per_atom_in_ranges_from_the_fermi_level": {"−1.5 to 0 eV": 0.65, "−0.3 to 0 eV": 0.57, "0 to 0.3 eV": 0.42, "0 to 1.5 eV": 0.91}, "shares_at_the_fermi_level_percent": {"Ga 4p": 31, "La 5d": 30, "Y 4d": 24, "La 4f": 6, "Ga 4s": 5, "the rest": 4}, "states_at_the_fermi_level_per_eV_per_atom_of_its_element": {"La 5d": 0.56, "La 4f": 0.12, "Y 4d": 0.46, "Ga 4s": 0.05, "Ga 4p": 0.29}}, "structure": {"cell": {"a": 3.673, "c": 7.316}, "sites": [["La", "1a", 0, 0, 0], ["Y", "1b", 0, 0, 0.5], ["Ga", "2h", 0.5, 0.5, 0.2747]], "relaxed_in": "r²SCAN", "starting_structure": "a calculated one from the Alexandria database"}, "ground_state": {"method": "r²SCAN", "program": "our DFT code", "energy_above_hull_meV_per_atom": 80, "magnetic_order": "none"}, "notes_on_the_results": {"notes": ["Within 1.5 eV of the Fermi level the density of states, per eV and atom and averaged over about 0.1 eV, is highest (1.90) at +1.00 eV. It stays above half of that from +0.73 to +1.33 eV. Within 1.5 eV of the Fermi level it is lowest (0.27) at +0.40 eV.", "The remaining notes are on the crystal's structure and ground state.", "Another structure of this formula, one from OQMD in space group Amm2, lies 60 meV per atom below the crystal."]}, "run_times": {"this_property": ["Our DFT code, r²SCAN single point with density of states (4 atoms, 500 k-points, 2,916-point k-mesh for the density of states): 23 s on 4 vCPUs (AMD EPYC)."]}}